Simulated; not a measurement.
{"title": "On SnF₄(001), one Sn atom takes 1 HCOO in exchange for the surface's halide", "sort": "ligand exchange", "process": "A model of a step in thermal atomic layer etching. Materials and reagents are varied systematically, so this pair needn't be a known or workable etch.", "surface": "SnF₄(001). The reacting atom is one of the top Sn atoms, chosen for its low coordination. It starts with 6 F as neighbours, of which 2 F are terminal.", "notation": "Each energy is that of its equation's right side less the left, so it's negative where energy is released. What isn't in square brackets is a gas.", "series": [{"series": "On fluorides and fluorinated surfaces, a metal atom takes 1 HCOO in exchange for the surface's halide", "what_changes": "the surface", "here": "SnF₄(001)"}, {"series": "On SnF₄(001), one Sn atom takes 1 of an anionic ligand in exchange for the surface's halide", "what_changes": "the ligand", "here": "HCOO"}, {"series": "On SnF₄(001), one Sn atom takes one HCOO after another", "what_changes": "their number", "here": 1}], "method": {"slab": "The slab was cut from the crystal, at r²SCAN+rVV10's lattice, as a stoichiometric and nonpolar one whose ending the learned potential PET-MAD chose. Both its sides were relaxed in r²SCAN+rVV10 before its lowest atoms were held. For this record DFT relaxed all but the 40 held atoms of the slab's 150 (Sn₃₀F₁₂₀), in a periodic cell of 12.84 by 12.84 Å at 90° (1.65 nm²) that is 30 Å high.", "dft": "Plane-wave PAW DFT in our DFT code, with a cutoff of 570 eV (around which the plane waves fade out), the Γ point alone, Gaussian smearing of 0.02 eV and a dipole correction. Each gas is one molecule in a box, at the same cutoff. Structures were converged on r²SCAN+rVV10's own forces, to 0.03 eV/Å unless a doubt says otherwise, by our optimiser, in which a learned potential only chooses the next point. Each energy is then a single point with a search for lower electronic states, magnetic ones included. The values in HSE06-D3(BJ), rev-vdW-DF2, RPBE and ωB97M-V are such single points on r²SCAN+rVV10's structures, and not those methods' own minima or saddles. RPBE has no dispersion term, so can put a state that dispersion binds, as it does a large adsorbed molecule, far too high.", "search": "Each changed surface was searched with the potential PET-MAD-S 1.6, learned from r²SCAN without spin, with D3(BJ) added, in 144 to 480 relaxations from random starts, short hot dynamics, ligands placed anew and hops of anions. Only forms in which every ligand is whole and bonded to the reacting atom, and no other metal atom has moved by over 1.6 Å, were counted. Those counts include a deeper search, from new starts and with more moves of anions, for the surface without its Sn atom and 4 F. The vacancy was also searched without the limit on moves, which gained 0.1 eV at most. Molecules' shapes and spins were searched with the learned potential OrbMol-v2. DFT relaxed the lowest one or few of each, and its own lowest is given. A lower form may exist.", "crystal": "The bulk crystal is SnF₄ in the space group I4/mmm, relaxed in r²SCAN+rVV10, with a 6×6×7 mesh of k-points."}, "known_errors": ["This sort missed our check against the temperatures at which chlorosilanes and TiCl₄ begin to etch fluoride powders, which tests only an order. Over 17 cases, the energy of an atom's whole removal from one flat face in r²SCAN+rVV10 put 28 of 38 like pairs (74%) in the measured order, where the mark was 75% and chance gives 50%. Those cases rest on seven slabs, and no other ligand or sort of surface was tested.", "A search with twice the effort and another seed led DFT to a form of one of the changed surfaces over 0.1 eV lower in 11 of 46 repeated cases (by up to 1.33 eV). Those repeats were made without any deeper search. On halides, slabs with 1.5 to 2.1 times the atoms changed 12 cases' energies by 0.076 eV on average (2.1% of their mean size), and by at most 0.22. VASP, on the same structures and where it found the same total moments, changed 26 cases' energies by 0.035 eV on average (1.3% of their mean size), and by at most 0.18. A finer k-mesh changed 24 cases' energies by 0.007 eV on average (0.2% of their mean size), and by at most 0.08.", "With two or more ligands on the atom, one search alone can miss a far lower form. ", "Molecules and crystals passed our check of the changes between like cases, against measured or tabulated enthalpies, which include the vibrations that these energies lack. r²SCAN+rVV10's mean errors, with their shares of the enthalpies' mean size, were 0.17 eV (5%) for 19 sublimations of halides, 0.10 eV (9%) for 13 gaseous dimers and adducts, 0.31 eV (33%) for 9 gas reactions that each exchange two to four F for Cl (half of it from InF₃ alone) and 0.33 eV (35%) for 4 reactions that form gaseous acetylacetonates. In the first two groups its values mostly lie above the enthalpies. On r²SCAN+rVV10's structures the four shares were 4, 8, 50 and 52% in HSE06-D3(BJ); 11, 10, 39 and 46% in rev-vdW-DF2; 43, 42, 41 and 53% in RPBE; 4, 5, 35 and 24% in ωB97M-V.", "Energies are electronic ones, extrapolated to no smearing, with no zero-point, thermal or entropy terms and no spin–orbit coupling. They hold for this slab and coverage, and the slab's size wasn't varied for this case.", "These are differences between minima. No barrier was calculated, nor any decomposition of the ligands, and each gas is the one written molecule, though some would condense or form larger ones."], "values": [{"quantity": "energy to take up the last ligand from its acid", "definition": "[the starting surface] + HCOOH → [the surface with 1 HCOO on its Sn atom and 1 F fewer] + HF", "eV": {"r²SCAN+rVV10": 0.0, "HSE06-D3(BJ)": 0.12, "rev-vdW-DF2": -0.05, "RPBE": 0.3, "ωB97M-V": 0.0}, "agreement": "The 4 methods with dispersion disagree on the sign, and span 0.17 eV."}, {"quantity": "energy for the atom to leave with its ligands", "definition": "[the surface with 1 HCOO on its Sn atom and 1 F fewer] → [the surface without its Sn atom and 4 F] + SnF₃(HCOO)", "eV": {"r²SCAN+rVV10": 4.32, "HSE06-D3(BJ)": 3.76, "rev-vdW-DF2": 3.15, "RPBE": 1.14, "ωB97M-V": 4.11}, "agreement": "The 4 methods with dispersion agree on the sign, and span 1.17 eV, or 27% of r²SCAN+rVV10's value. RPBE, without dispersion, has the same sign as r²SCAN+rVV10."}, {"quantity": "energy for the atom to leave as its plain halide", "definition": "[the starting surface] → [the surface without its Sn atom and 4 F] + SnF₄", "eV": {"r²SCAN+rVV10": 4.56, "HSE06-D3(BJ)": 4.04, "rev-vdW-DF2": 3.28, "RPBE": 1.47, "ωB97M-V": 4.3}, "agreement": "The 4 methods with dispersion agree on the sign, and span 1.28 eV, or 28% of r²SCAN+rVV10's value. RPBE, without dispersion, has the same sign as r²SCAN+rVV10."}, {"quantity": "energy of the whole removal from this site", "definition": "[the starting surface] + HCOOH → [the surface without its Sn atom and 4 F] + SnF₃(HCOO) + HF", "eV": {"r²SCAN+rVV10": 4.33, "HSE06-D3(BJ)": 3.87, "rev-vdW-DF2": 3.1, "RPBE": 1.44, "ωB97M-V": 4.12}, "agreement": "The 4 methods with dispersion agree on the sign, and span 1.23 eV, or 28% of r²SCAN+rVV10's value. RPBE, without dispersion, has the same sign as r²SCAN+rVV10."}, {"quantity": "energy of the whole removal from the bulk crystal", "definition": "[one Sn atom's share of the bulk crystal] + HCOOH → SnF₃(HCOO) + HF", "eV": {"r²SCAN+rVV10": 1.89, "HSE06-D3(BJ)": 1.57, "rev-vdW-DF2": 1.29, "RPBE": 0.27, "ωB97M-V": 1.78}, "agreement": "The 4 methods with dispersion agree on the sign, and span 0.60 eV, or 32% of r²SCAN+rVV10's value. RPBE, without dispersion, has the same sign as r²SCAN+rVV10."}], "states": {"about": "All of these are r²SCAN+rVV10's, unless a key names another method. An atom's number is its place in the cell, and a bonded neighbour is any atom within about 1.3 times the sum of the covalent radii. A slab's gap and edges are those of the whole thin slab at its k-points, surface states and underside included, so they aren't the material's own. Where a molecule has no bound empty level, its LUMO is a state of its box. The dipole is the whole cell's, and is positive where its positive end is on top. Numbers differ from state to state. Positions are those of the reacting atom, its ligands and their bonded neighbours, or of the atoms around a vacancy, with the vacuum along +z.", "each": [{"state": "the starting surface", "formula": "Sn₃₀F₁₂₀", "bonded_neighbours_Å": {"Sn13": "F79 1.87, F80 1.89, F78 2.03, F83 2.03, F117 2.03, F92 2.03"}, "bonds_that_tie_it_to_the_surface_Å": {"Sn13": [2.03, 2.03, 2.03, 2.03]}, "bader_charges_e": {"Sn13": 2.87}, "gap_eV": {"r²SCAN+rVV10": 4.47, "HSE06-D3(BJ)": 5.94}, "band_edges_from_the_vacuum_eV": {"r²SCAN+rVV10": {"highest_filled": -11.32, "lowest_empty": -6.85}, "HSE06-D3(BJ)": {"highest_filled": -12.55, "lowest_empty": -6.61}}, "dipole_e_Å": 0.0, "positions_Å": "Sn13 6.42 0.00 15.54; F78 7.06 1.93 15.56; F79 6.42 0.00 17.41; F80 6.42 0.00 13.65; F83 8.35 -0.64 15.56; F92 5.78 -1.93 15.56; F117 4.49 0.64 15.56"}, {"state": "the surface with 1 HCOO on its Sn atom and 1 F fewer", "formula": "Sn₃₀CHO₂F₁₁₉", "other_starts_relaxed_by_dft_lie_higher_by_eV": [0.0, 0.06, 0.06], "bonded_neighbours_Å": {"Sn13": "F80 1.89, F83 2.06, F92 2.06, F79 2.07, F78 2.08, O152 2.05, O150 2.39, C151 2.57"}, "bonds_that_tie_it_to_the_surface_Å": {"Sn13": [2.06, 2.06, 2.07, 2.08]}, "ligands'_bonds_to_metal_atoms_Å": ["HCOO: O150–Sn13 2.39, C151–Sn13 2.57, O152–Sn13 2.05"], "rise_from_its_starting_place_Å": 0.08, "bader_charges_e": {"Sn13": 2.77, "O150": -1.22, "O152": -1.16, "sum over the ligands": -0.54}, "gap_eV": {"r²SCAN+rVV10": 3.37, "HSE06-D3(BJ)": 4.55}, "band_edges_from_the_vacuum_eV": {"r²SCAN+rVV10": {"highest_filled": -9.62, "lowest_empty": -6.25}, "HSE06-D3(BJ)": {"highest_filled": -10.55, "lowest_empty": -6.0}}, "dipole_e_Å": 0.55, "positions_Å": "Sn13 6.50 -0.14 15.62; F78 7.00 1.88 15.67; F79 4.59 0.67 15.66; F80 6.45 -0.05 13.73; F83 8.55 -0.23 15.46; F92 5.33 -1.84 15.45; O150 7.38 -1.92 16.96; C151 7.02 -1.20 17.90; O152 6.45 -0.06 17.67; H153 7.16 -1.49 18.95"}, {"state": "HCOOH", "formula": "CH₂O₂", "bonded_neighbours_Å": {"H1": "O2 0.97"}, "bader_charges_e": {"H1": 0.59, "O4": -1.21}}, {"state": "HF", "formula": "HF", "bonded_neighbours_Å": {"H1": "F2 0.92"}, "bader_charges_e": {"H1": 0.72, "F2": -0.72}}, {"state": "the surface without its Sn atom and 4 F", "formula": "Sn₂₉F₁₁₆", "other_starts_relaxed_by_dft_lie_higher_by_eV": [0.0, 0.07, 0.16], "bonded_neighbours_Å": {"F82": "Sn4 1.90", "F78": "Sn21 1.90", "F77": "Sn10 1.86", "F79": "Sn20 1.90", "Sn21": "F113 1.88, F78 1.90, F114 1.92, F123 2.08, F112 2.10, F143 2.13", "Sn15": "F92 1.86, F93 1.88, F102 2.00, F124 2.01, F91 2.04", "Sn10": "F77 1.86, F70 1.88, F67 2.00, F68 2.01, F69 2.04", "Sn20": "F105 1.89, F79 1.90, F111 2.02, F75 2.03, F99 2.04, F110 2.04"}, "gap_eV": {"r²SCAN+rVV10": 3.42, "HSE06-D3(BJ)": 4.88}, "dipole_e_Å": 0.05, "positions_Å": "Sn10 7.72 16.62 15.20; Sn15 5.11 9.08 15.18; Sn20 5.14 15.41 11.73; Sn21 2.71 14.12 15.61; F77 7.22 15.30 16.40; F78 4.50 13.52 15.63; F79 5.30 15.49 13.62; F82 8.34 12.18 15.63"}, {"state": "SnF₃(HCOO)", "formula": "SnCHO₂F₃", "bonded_neighbours_Å": {"Sn1": "F2 1.89, F3 1.89, F4 1.89, O7 2.12, O5 2.20, C6 2.51"}, "bader_charges_e": {"Sn1": 2.66, "F2": -0.69, "F3": -0.69, "F4": -0.7, "O5": -1.19, "O7": -1.19}, "homo_lumo_gap_eV": {"r²SCAN+rVV10": 5.76, "HSE06-D3(BJ)": 7.02}, "positions_Å": "Sn1 9.77 8.24 7.83; F2 10.06 9.16 9.45; F3 10.74 6.63 7.61; F4 10.62 9.37 6.57; O5 8.03 7.17 8.67; C6 7.33 7.65 7.75; O7 7.87 8.42 6.89; H8 6.27 7.42 7.68"}, {"state": "SnF₄", "formula": "SnF₄", "bonded_neighbours_Å": {"Sn1": "F5 1.88, F4 1.88, F2 1.88, F3 1.88"}, "bader_charges_e": {"Sn1": 2.72, "F5": -0.68}}]}, "run_times": ["r²SCAN+rVV10 relaxation in our DFT code, with the learned potential PET-MAD choosing the steps, 14 runs (145 to 153 atoms): 55 to 269 s each on 16 vCPUs (AMD EPYC, Intel Xeon).", "r²SCAN+rVV10 single point in our DFT code, with a search for lower electronic states, 14 runs (145 to 153 atoms): 74 to 669 s each on 16 vCPUs (AMD EPYC, AMD EPYC 9755, Intel Xeon).", "search for low forms with the learned potential PET-MAD and D3(BJ), 5 runs (145 to 153 atoms): 1,946 to 8,498 s each on 16 vCPUs (AMD EPYC, Intel Xeon).", "search for low forms with the learned potential PET-MAD and D3(BJ) (150 atoms): 3,029 s on 32 vCPUs (AMD EPYC).", "rev-vdW-DF2 single point in our DFT code, with a search for lower electronic states, 4 runs (145 to 153 atoms): 54 to 285 s each on 16 vCPUs (AMD EPYC, Intel Xeon).", "RPBE single point in our DFT code, with a search for lower electronic states, 4 runs (145 to 153 atoms): 41 to 172 s each on 16 vCPUs (AMD EPYC, Intel Xeon).", "HSE06-D3(BJ) single point in our DFT code, with a search for lower electronic states, 2 runs (145 to 150 atoms): 19 to 20 s each on one H200.", "ωB97M-V single point in our DFT code, with a search for lower electronic states, 2 runs (145 to 150 atoms): 34 to 40 s each on one H200.", "HSE06-D3(BJ) single point in our DFT code, with a search for lower electronic states (153 atoms): 20 s on one H100.", "ωB97M-V single point in our DFT code, with a search for lower electronic states (153 atoms): 51 s on one H100.", "search for a molecule's low forms with the learned potential OrbMol-v2, 4 runs (2 to 8 atoms): 11 to 22 s each on 8 vCPUs (AMD EPYC).", "r²SCAN+rVV10 relaxation of a molecule in our DFT code, with the learned potential OrbMol-v2 choosing the steps, 4 runs (2 to 8 atoms): 12 to 52 s each on 16 vCPUs (AMD EPYC, Intel Xeon).", "r²SCAN+rVV10 single point of a molecule in our DFT code, with a search for lower electronic states, 4 runs (2 to 8 atoms): 32 to 67 s each on 8 vCPUs (AMD EPYC).", "rev-vdW-DF2 single point of a molecule in our DFT code, with a search for lower electronic states, 4 runs (2 to 8 atoms): 18 to 53 s each on 8 vCPUs (AMD EPYC).", "RPBE single point of a molecule in our DFT code, with a search for lower electronic states, 4 runs (2 to 8 atoms): 9 to 28 s each on 8 vCPUs (AMD EPYC).", "HSE06-D3(BJ) single point of a molecule in our DFT code, with a search for lower electronic states, 2 runs (2 to 5 atoms): 19 to 28 s each on 8 vCPUs (AMD EPYC).", "ωB97M-V single point of a molecule in our DFT code, with a search for lower electronic states, 2 runs (2 to 5 atoms): 66 to 72 s each on 8 vCPUs (AMD EPYC).", "HSE06-D3(BJ) single point of a molecule in our DFT code, with a search for lower electronic states (8 atoms): 40 s on 16 vCPUs (AMD EPYC).", "ωB97M-V single point of a molecule in our DFT code, with a search for lower electronic states (8 atoms): 102 s on 16 vCPUs (AMD EPYC).", "HSE06-D3(BJ) single point of a molecule in our DFT code, with a search for lower electronic states (5 atoms): 10 s on one H200.", "ωB97M-V single point of a molecule in our DFT code, with a search for lower electronic states (5 atoms): 13 s on one H200.", "HSE06-D3(BJ) single point in our DFT code, with a search for lower electronic states (145 atoms): 587 s on 16 vCPUs (Intel Xeon 6975P-C).", "ωB97M-V single point in our DFT code, with a search for lower electronic states (145 atoms): 1,337 s on 16 vCPUs (AMD EPYC).", "r²SCAN+rVV10 single point of the bulk crystal in our DFT code, with a search for lower electronic states (5 atoms): 7 s on 16 vCPUs (AMD EPYC).", "rev-vdW-DF2 single point of the bulk crystal in our DFT code, with a search for lower electronic states (5 atoms): 5 s on 16 vCPUs (AMD EPYC).", "RPBE single point of the bulk crystal in our DFT code, with a search for lower electronic states (5 atoms): 6 s on 16 vCPUs (AMD EPYC).", "HSE06-D3(BJ) single point of the bulk crystal in our DFT code, with a search for lower electronic states (5 atoms): 16 s on one H200.", "ωB97M-V single point of the bulk crystal in our DFT code, with a search for lower electronic states (5 atoms): 18 s on one H100."]}